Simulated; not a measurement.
{"formula": "LuPO4", "space_group": "I4_1/amd", "property": "relaxed structure and ground state", "method": {"name": "r²SCAN+D3", "program": "dft", "in_general": "The crystal is relaxed with density functional theory in a plane-wave PAW code, using r²SCAN+D3, with spin. That is r²SCAN, a meta-GGA functional, with the D3(BJ) correction for dispersion forces. DFT starts from a learned potential's guess (PET-MAD or PET-OMat) where that lies near the starting structure, and from the starting structure too where the guess goes far. A few collinear magnetic orders are tried wherever a moment survives, and the relaxation keeps the starting symmetry unless such an order lowers it. All this is at 0 K, for perfectly ordered crystals, without zero-point energy, spin–orbit coupling or a Hubbard U. D3 adds an attraction between pairs of atoms, whose strength goes by their elements and their numbers of neighbours. It is used with Becke–Johnson damping and without its three-body term. D4 has one, but its pair terms differ too, since they depend on charges and have other fitted numbers. In the binding between layers, chains or molecules, that difference outweighed the triples in about half of 38 crystals that we compared. For some elements the pairs' strength can change abruptly with the number of neighbours, which put steps of up to 75 meV per atom in the energies of their measured crystals as we scaled the cells. Such steps turned up with Cr, Mn, Fe, Co, Ni, Ge, Mo, Tc, Ru, Pd, In, Sn, W, Re, Tl and Pb, though seldom with some of them."}, "structure": {"origin_choice": 2, "cell": {"a": 6.774, "c": 5.945}, "sites": [["Lu", "4a", 0, 0.75, 0.125], ["P", "4b", 0, 0.25, 0.375], ["O", "16h", 0, 0.0729, 0.2129]], "relaxed_in": "r²SCAN+D3", "starting_structure": "a measured one from the Crystallography Open Database", "before_relaxation": {"space_group": "I4_1/amd", "origin_choice": 2, "cell": {"a": 6.79, "c": 5.956}, "sites": [["Lu", "4a", 0, 0.75, 0.125], ["P", "4b", 0, 0.25, 0.375], ["O", "16h", 0, 0.0723, 0.2163]]}}, "values": {"volume_Å3_per_atom": 11.37, "density_g_per_cm3": 6.57, "formation_energy_eV_per_atom": -3.301, "band_gap_eV": 6.94, "least_direct_gap_eV": 6.94, "magnetic_order": "none"}, "measured": ["Measured at 298 K: a = 6.790 Å and c = 5.956 Å (Patwe et al., American Mineralogist, 2009; COD 9013507). The relaxed volume is 0.7% smaller. In the measured cell, the relaxed fractional coordinates put every atom within 0.03 Å of its measured place."], "notes_on_the_results": {"notes": ["Relaxed LuPO₄: space group I4_1/amd, 12 atoms in the primitive cell, 11.37 Å³ per atom, 6.57 g/cm³", "Neighbours: Lu has 8 O (4 at 2.25 and 4 at 2.34 Å) [distorted LuO₈ triangular dodecahedron]. P has 4 O at 1.54 Å. O has 1 P at 1.54 Å and 2 Lu at 2.25 and 2.34 Å. The shortest Lu–Lu distance is 3.70 Å.", "Formation energy: −3.301 eV per atom, from hcp Lu (space group P6_3/mmc, ferromagnetic in r²SCAN+D3, unlike the real metal; the moments lower it by about 25 meV per atom), black P (space group Cmce; measured enthalpies usually start from red P or else from white P, which lies higher) and O₂ molecules.", "Magnetism: no moments survive from a start with parallel spins.", "Band gap (r²SCAN+D3): 6.94 eV, direct, at Γ."]}, "run_times": {"this_calculation": ["r²SCAN+D3 single point, 2 runs (12 atoms): 6 s (4×4×4 k-mesh, spin-polarised) and 6 s (256 k-points) on 4 vCPUs (AMD EPYC).", "r²SCAN+D3 relaxation (12 atoms, 4×4×4 k-mesh, 5 steps): 7 s on 4 vCPUs (AMD EPYC).", "r²SCAN+D3 single point with band energies, 2 runs (12 atoms, 4×4×4 k-mesh): 4 s (bands at 3 k-points) and 7 s (bands at 50 k-points) on 4 vCPUs (AMD EPYC).", "s-dftd3, D3 dispersion energies at several volumes (12 atoms): 1 s on 4 vCPUs (AMD EPYC).", "Together these used 2.1 vCPU-minutes."]}}